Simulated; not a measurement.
{"title": "Co-reactant's ligand exchange, on α-cristobalite SiO₂(101) with 4.9 single silanols per nm²: first GaMe₃ binds at O–H and loses Me as CH₄; and in this step glycol replaces the grafted group's Me with OCH₂CH₂OH, releasing CH₄", "sort": "co-reactant's ligand exchange", "process": "Steps of this sort occur in a co-reactant's half-cycle of atomic layer deposition. These molecules and this surface are one of many combinations that were calculated for comparison, and need not be a working process.", "equation": "O–GaMe₂* + glycol → O–GaMe(OCH₂CH₂OH)* + CH₄", "notation": "A star marks what is bound to the surface. The atoms before a grafted atom count the surface's hydrogens that its ligands have taken, and it may be bonded to more. Me is methyl.", "surface": "α-cristobalite SiO₂(101) with 4.9 single silanols per nm², carrying the product of O–H* + GaMe₃ → O–GaMe₂* + CH₄. Its Ga atom is bonded to one O and one OH of the face's own", "molecules": ["GaMe₃, trimethylgallium (TMGa)", "glycol, ethylene glycol", "CH₄, methane"], "series": [{"series": "on α-cristobalite SiO₂(101) with 4.9 single silanols per nm²: first MMe₃ binds at O–H and loses Me as CH₄; and in this step glycol replaces the grafted group's Me with OCH₂CH₂OH, releasing CH₄", "what_changes": "the central atom M", "here": "Ga"}, {"series": "on α-cristobalite SiO₂(101) with 4.9 single silanols per nm²: first GaMe₃ binds at O–H and loses Me as CH₄; and in this step HY replaces the grafted group's Me with Y, releasing CH₄", "what_changes": "the molecule HY", "here": "glycol"}], "method": {"slab": "The slab was cut from the bulk crystal, with two sheets of tetrahedra. Its lowest layers are held at the bulk's places, and their cut bonds are capped with H. Its top was annealed with the learned potential PET-MAD-S 1.6, and r²SCAN+rVV10 then chose among several forms. The cell has r²SCAN+rVV10's own lattice constants. For this record DFT relaxed all but the 40 held atoms of the slab's 120 (GaSi₃₂C₂H₂₁O₆₄), in a periodic cell of 12.86 by 12.86 Å at 99° (1.63 nm²) that is 25 Å high. Any DFT that went into making the slab beforehand, as for its lattice constants, was done in our DFT code, another plane-wave PAW code.", "dft": "Plane-wave PAW DFT in VASP 6.6.1, with a cutoff of 500 eV, the Γ point alone, Gaussian smearing of 0.01 eV and a dipole correction. Each gas is one molecule in a box, at the same cutoff. The PAW datasets are VASP's C_GW_new, Ga_d, H_GW, O_GW_new and Si, whose projectors are applied in real space on slabs. Structures were converged on r²SCAN+rVV10's own forces, to 0.03 eV/Å unless a doubt says otherwise, by our optimiser, in which a learned potential only chooses the next point. Each energy is then a single point from a fresh start, with its total moment held at a whole number. Where a closed shell on a slab had orbitals that polarise easily, or a narrow gap, a start with opposed moments was tried too, and a triplet if that won, if the gap was narrow or, in r²SCAN+rVV10, if one atom had filled and empty levels close together. A molecule with a small gap was tried at other total moments. Other methods began from r²SCAN+rVV10's moments, and on a slab kept an open shell's total. The lowest state is given, and that search can miss a lower one. The values in HSE06-D3(BJ), rev-vdW-DF2 and RPBE are such single points on r²SCAN+rVV10's structures, and not those methods' own minima or saddles. RPBE has no dispersion term, so can put a state that dispersion binds, as it does a large adsorbed molecule, far too high. Short launches in RPBE start each run, seed its spins, and print the charges of r²SCAN+rVV10's orbitals, which they then hold still. Their energies and forces, of which VASP can warn, aren't used.", "search": "Paths were searched with the potential PET-MAD (PET-MAD-S 1.6, learned from r²SCAN without spin), with D3(BJ) added. From 6 choices of reacting atoms it relaxed 224 poses with the bonds half made, tried to climb from 32 of them to saddles, and drove the bonds from 20 other starts, and found 44 paths, repeats included. The choices were of these sorts: at the grafted Ga, with the molecule's hydrogen going straight to the Me; at the grafted Ga, with the molecule's proton passed on by an OH bonded to one Si; at the grafted Ga, with the molecule's proton passed on by an OH bonded to one Ga and one Si. A second learned potential made 192 further searches for saddles and relaxed 200 poses of the adsorbed gas. The path that is given began as the second potential's proposal. 10 of the lowest paths were then tried in DFT. The record gives one that runs downhill from the gas if there is one, and otherwise the lowest, preferring those without side reactions. Each saddle has a negative curvature in DFT, and was followed down on both sides. A lower path, or another reaction altogether, may exist. Any barrier between the gas and the path's start wasn't searched for in DFT.", "clusters": "A value “on a cluster” is the slab's in HSE06-D3(BJ), plus the named method's less HSE06-D3(BJ)'s on C4H17GaO4Si, which is cut from each structure around the reacting atoms, with H on its 4 cut bonds. A gas is its own cluster. Those runs are PySCF's, all-electron and scalar-relativistic (X2C), with density fitting and no counterpoise correction. The functionals are in x2c-TZVPPall with added diffuse functions, and the VV10 and rVV10 terms are evaluated on densities that were converged without them. CCSD(T) is on restricted Hartree–Fock orbitals in x2c-TZVPPall, with a frozen core, and without the empty natural orbitals that MP2 and HSE06 hardly fill. MP2 adds those orbitals and the step to x2c-QZVPPall with diffuse functions, without extrapolating. Whatever the cluster leaves out, such as most of a molecule's binding by dispersion, stays the hybrid's. As a test of the cut, the change from r²SCAN+rVV10 to HSE06-D3(BJ) in the barrier differs by 0.01 eV between cluster and slab, or 1% of that value. In six other cases, ωB97M-V's values on a cluster lay a mean 0.07 eV (6%) from its values on the whole slab in our DFT code, mostly binding more, and 0.19 eV (25%) for one adsorption.", "zero_point_terms": "They are harmonic, from the vibrations of 18 atoms at and around the reacting bonds, with all the others held. Each is for r²SCAN+rVV10's own states, and needn't suit a method whose value is between others. None is given for a value whose free molecule isn't wholly among those atoms. DFT's are from central differences of 0.03 Å, which soften the turning of an X–H, so that a free H₂'s or HF's reads up to about 200i cm⁻¹. "}, "known_errors": ["This sort of step missed our check against measurements. Against 4 measured apparent activation energies, of silanes with silica's OH and of water with Al–CH₃, with zero-point terms added, r²SCAN+rVV10 was off by 0.27 eV on average (31% of their mean size), and too low in 2. On the same structures the error was 0.26 eV (30%) in HSE06-D3(BJ), 0.28 eV (33%) in rev-vdW-DF2, 0.48 eV (56%) in RPBE. Of 5 differences over 0.3 eV between those cases, r²SCAN+rVV10 had the right sign in 3, and was off by 0.45 eV (55%) on average. One reference was measured in supercritical CO₂, and one is our slope through two measured rates. No barrier of a metal precursor, or on a nitride, was checked. As a rough test of energies, one molecule's ligand exchanges in r²SCAN+rVV10 released this share of a whole cycle's measured heat, which includes the film's condensation: 72% for Al₂O₃. These checks, and any counts of repeated searches, are from calculations in our DFT code, another code. On our DFT code's structures for 81 cases, VASP's barriers and energies differed from that code's by a mean 0.016 eV in r²SCAN+rVV10 (1.4% of their mean size), by 0.009 eV or less in HSE06-D3(BJ) and RPBE (under 1%), and by 0.031 eV in rev-vdW-DF2 (3%). In the 38 quickest of 64 cases that were repeated whole, r²SCAN+rVV10's values differed by a median 0.013 eV (1%). But three of those searches ended with another path or site, and had values up to fourfold, or 1.5 eV, apart.", "In 97 random steps of this kind, searched with one potential, a second search with twice the tries found a path more than 0.1 eV lower, or one with no barrier, in 16, where barriers averaged 0.9 eV. Three slower ones hadn't ended, and neither search can find a mechanism that wasn't among its routes.", "In our DFT code, a finer k-mesh moved barriers and reaction energies by under 0.01 eV on average (under 1%), and by 0.17 eV at most.", "Energies are electronic ones, extrapolated to no smearing, with no zero-point, thermal or entropy terms and no spin–orbit coupling. They hold for this slab and coverage, and the slab's size wasn't varied for this case."], "reacting_bonds": {"site_and_mechanism": "at the grafted Ga, with the molecule's proton passed on by an OH bonded to one Ga and one Si", "bonds_to_form": ["Ga112–O121", "H125–O104", "H108–C117"], "bonds_to_break": ["O121–H125", "O104–H108", "Ga112–C117"]}, "outcome": "One saddle was found on the path.", "values": [{"quantity": "barrier", "definition": "The energy of the saddle less that of the adsorbed complex. The path itself starts 0.33 eV above the latter, and no barrier between those two was calculated.", "eV": {"r²SCAN+rVV10": 1.26, "CCSD(T) on a cluster": 1.55, "HSE06-D3(BJ)": 1.38, "rev-vdW-DF2": 1.27, "RPBE": 1.37, "ωB97M-V on a cluster": 1.52}, "agreement": "The slab's 3 methods with dispersion span 0.12 eV, or 10% of r²SCAN+rVV10's value.", "zero_point_term_to_add_eV": {"r²SCAN+rVV10": -0.19}}, {"quantity": "saddle's energy from the gas", "definition": "The energy of the saddle less that of the reactants apart. It's negative where the saddle lies below the gas's level.", "eV": {"r²SCAN+rVV10": -0.02, "CCSD(T) on a cluster": 0.32, "HSE06-D3(BJ)": 0.15, "rev-vdW-DF2": 0.08, "RPBE": 0.78, "ωB97M-V on a cluster": 0.32}, "agreement": "The slab's 3 methods with dispersion lie on both sides of zero, and span 0.17 eV."}, {"quantity": "reverse barrier", "definition": "The energy of the saddle less that of the path's end.", "eV": {"r²SCAN+rVV10": 1.06, "CCSD(T) on a cluster": 1.37, "HSE06-D3(BJ)": 1.15, "rev-vdW-DF2": 1.05, "RPBE": 1.32, "ωB97M-V on a cluster": 1.33}, "agreement": "The slab's 3 methods with dispersion span 0.10 eV, or 9% of r²SCAN+rVV10's value.", "zero_point_term_to_add_eV": {"r²SCAN+rVV10": -0.14}}, {"quantity": "adsorption energy", "definition": "The energy of the adsorbed complex less that of the reactants apart. It's negative where the gas binds. The value includes a change of the surface's own, in which O104–Ga112 parted. Only places near the reacting sites were searched.", "eV": {"r²SCAN+rVV10": -1.28, "CCSD(T) on a cluster": -1.23, "HSE06-D3(BJ)": -1.23, "rev-vdW-DF2": -1.19, "RPBE": -0.59, "ωB97M-V on a cluster": -1.2}, "agreement": "The slab's 3 methods with dispersion agree on the sign, and span 0.09 eV, or 7% of r²SCAN+rVV10's value. RPBE, without dispersion, has the same sign as r²SCAN+rVV10."}, {"quantity": "reaction energy", "definition": "The energy of the products apart less that of the reactants apart. It's negative where the step releases energy. The surface after was relaxed from this path's end, and may not be in its lowest form.", "eV": {"r²SCAN+rVV10": -0.79, "CCSD(T) on a cluster": -0.82, "HSE06-D3(BJ)": -0.78, "rev-vdW-DF2": -0.78, "RPBE": -0.72, "ωB97M-V on a cluster": -0.75}, "agreement": "The slab's 3 methods with dispersion agree on the sign, and span 0.01 eV, or 1% of r²SCAN+rVV10's value. RPBE, without dispersion, has the same sign as r²SCAN+rVV10."}, {"quantity": "reaction energy to the lowest product found", "definition": "The same equation's energy, to the lowest product of a separate search over sites and conformers, which a learned potential proposed and DFT relaxed. No path to that product was calculated. This case's series take this value. Its route or site, before it relaxed: at the grafted Ga, with the molecule's hydrogen going straight to the Me. In it Ga112 is bonded to O98, O121, C117 and O104; O121 is bonded to C122 and Ga112.", "eV": {"r²SCAN+rVV10": -1.59, "HSE06-D3(BJ)": -1.47, "rev-vdW-DF2": -1.48, "RPBE": -1.07}, "agreement": "The slab's 3 methods with dispersion agree on the sign, and span 0.12 eV, or 8% of r²SCAN+rVV10's value. RPBE, without dispersion, has the same sign as r²SCAN+rVV10."}, {"quantity": "reaction energy before anything leaves", "definition": "The energy of the path's end less that of the reactants apart.", "eV": {"r²SCAN+rVV10": -1.08, "CCSD(T) on a cluster": -1.05, "HSE06-D3(BJ)": -1.0, "rev-vdW-DF2": -0.97, "RPBE": -0.54, "ωB97M-V on a cluster": -1.01}, "agreement": "The slab's 3 methods with dispersion agree on the sign, and span 0.11 eV, or 10% of r²SCAN+rVV10's value. RPBE, without dispersion, has the same sign as r²SCAN+rVV10."}, {"quantity": "desorption energy of what leaves", "definition": "The energy of the products apart less that of the path's end. It includes the surface's relaxation afterwards, and no barrier to it was searched for.", "eV": {"r²SCAN+rVV10": 0.28, "CCSD(T) on a cluster": 0.23, "HSE06-D3(BJ)": 0.22, "rev-vdW-DF2": 0.2, "RPBE": -0.18, "ωB97M-V on a cluster": 0.25}, "agreement": "The slab's 3 methods with dispersion agree on the sign, and span 0.08 eV, or 29% of r²SCAN+rVV10's value. RPBE, without dispersion, has the opposite sign to r²SCAN+rVV10.", "zero_point_term_to_add_eV": {"r²SCAN+rVV10": -0.04}}], "rate_constants": {"about": "log₁₀ of rates in s⁻¹ over one saddle at one site, by harmonic transition-state theory. Each takes its method's energies, and r²SCAN+rVV10's quantum vibrations of the atoms that the zero-point terms cover, with those under 50 cm⁻¹ raised to that. The spread is that of the methods with dispersion. It isn't the whole error, since tunnelling, other paths, anharmonic motion and the other atoms' entropy are left out. None is given where a barrier is too low for the theory, or from a molecule that the method binds by under 3kT. They haven't been checked against measurements, and aren't rates of growth or etching.", "tables": [{"of": "From the adsorbed complex over the saddle. The molecule can desorb instead, so this doesn't rank gases by how readily they react.", "rates": [{"celsius": 100, "log10_per_second": {"r²SCAN+rVV10": -2.5, "CCSD(T) on a cluster": -6.4, "HSE06-D3(BJ)": -4.1, "rev-vdW-DF2": -2.6, "RPBE": -4.0, "ωB97M-V on a cluster": -6.0}, "spread_in_decades": 3.9}, {"celsius": 200, "log10_per_second": {"r²SCAN+rVV10": 0.5, "CCSD(T) on a cluster": -2.5, "HSE06-D3(BJ)": -0.7, "rev-vdW-DF2": 0.5, "RPBE": -0.6, "ωB97M-V on a cluster": -2.2}, "spread_in_decades": 3.0}, {"celsius": 300, "log10_per_second": {"r²SCAN+rVV10": 2.6, "CCSD(T) on a cluster": 0.0, "HSE06-D3(BJ)": 1.6, "rev-vdW-DF2": 2.5, "RPBE": 1.6, "ωB97M-V on a cluster": 0.3}, "spread_in_decades": 2.6}, {"celsius": 400, "log10_per_second": {"r²SCAN+rVV10": 4.0, "CCSD(T) on a cluster": 1.8, "HSE06-D3(BJ)": 3.1, "rev-vdW-DF2": 3.9, "RPBE": 3.2, "ωB97M-V on a cluster": 2.1}, "spread_in_decades": 2.2}]}, {"of": "Backwards from the path's end over the saddle. The molecule can desorb instead, so this doesn't rank gases by how readily they react.", "rates": [{"celsius": 100, "log10_per_second": {"r²SCAN+rVV10": -1.4, "CCSD(T) on a cluster": -5.6, "HSE06-D3(BJ)": -2.7, "rev-vdW-DF2": -1.3, "RPBE": null, "ωB97M-V on a cluster": -5.0}, "spread_in_decades": 4.3}, {"celsius": 200, "log10_per_second": {"r²SCAN+rVV10": 1.1, "CCSD(T) on a cluster": -2.2, "HSE06-D3(BJ)": 0.1, "rev-vdW-DF2": 1.2, "RPBE": null, "ωB97M-V on a cluster": -1.8}, "spread_in_decades": 3.4}, {"celsius": 300, "log10_per_second": {"r²SCAN+rVV10": 2.7, "CCSD(T) on a cluster": 0.0, "HSE06-D3(BJ)": 1.9, "rev-vdW-DF2": 2.8, "RPBE": null, "ωB97M-V on a cluster": 0.3}, "spread_in_decades": 2.8}, {"celsius": 400, "log10_per_second": {"r²SCAN+rVV10": 3.8, "CCSD(T) on a cluster": 1.5, "HSE06-D3(BJ)": 3.1, "rev-vdW-DF2": null, "RPBE": null, "ωB97M-V on a cluster": 1.8}}]}]}, "notes": ["HSE06-D3(BJ)'s exact exchange is on VASP's coarser grid (PRECFOCK = Fast). "], "states": {"about": "All of these are r²SCAN+rVV10's, unless a key names another method. An atom's number is its place in the cell, and a bonded neighbour is any atom within about 1.3 times the sum of the covalent radii, which at a saddle can be a mere contact. Energies count from the surface before the step, with any arriving gas far away. An imaginary wavenumber is from DFT's curvature along a direction that the optimiser's model gave, so its size is roughly a lower limit. Stiff vibrations are the harmonic ones above 1300 cm⁻¹, of the atoms around the reacting bonds alone. A slab's gap and edges are those of the whole thin slab at its k-points, surface states and underside included, so they aren't the material's own. Where a molecule has no bound empty level, its LUMO is a state of its box. The dipole is the whole cell's, and is positive where its positive end is on top. Bader's charges are from VASP's smooth valence density, in basins that critic2 found, and in tests lay up to 0.23 e from those of our DFT code (about 6% of Si's, and 10% of H's). ", "in_order": [{"state": "the surface before the step", "is": "a minimum", "lengths_Å": {"H108–C117": 3.85, "O104–H108": 0.97, "Ga112–C117": 1.95}, "bonded_neighbours_Å": {"O104": "H108 0.97, Si81 1.66, Ga112 2.24", "H108": "O104 0.97", "Ga112": "O98 1.88, O104 2.24, C113 1.95, C117 1.95", "C117": "H118 1.09, H120 1.09, H119 1.09, Ga112 1.95"}, "bader_charges_e": {"O104": -1.48, "H108": 0.69, "Ga112": 1.48, "C117": -0.31}, "gap_eV": {"r²SCAN+rVV10": 5.27, "HSE06-D3(BJ)": 6.05}, "band_edges_from_the_vacuum_eV": {"r²SCAN+rVV10": {"highest_filled": -6.75, "lowest_empty": -1.49}, "HSE06-D3(BJ)": {"highest_filled": -7.37, "lowest_empty": -1.32}}, "dipole_e_Å": 0.03}, {"state": "the arriving gas", "is": "a molecule of C₂H₆O₂", "lengths_Å": {"O121–H125": 0.96}, "stiff_vibrations_per_cm": [1347, 1413, 1479, 2979, 3080, 3751], "bonded_neighbours_Å": {"O121": "H125 0.96, C122 1.42", "H125": "O121 0.96"}, "bader_charges_e": {"O121": -1.19, "H125": 0.64}, "homo_lumo_gap_eV": {"r²SCAN+rVV10": 6.16, "HSE06-D3(BJ)": 6.82}}, {"state": "the adsorbed complex", "is": "a minimum off the path, the lowest that was found with the gas whole, which may lie at another site", "energy_eV": -1.28, "lengths_Å": {"O121–H125": 1.0, "O121–Ga112": 2.15, "H125–O104": 1.6}, "bonded_neighbours_Å": {"O104": "H108 0.99, Si81 1.63", "Ga112": "O98 1.88, O121 2.15, C113 1.95, C117 1.96", "O121": "H125 1.00, C122 1.45, Ga112 2.15", "H125": "O121 1.00"}, "bader_charges_e": {"O104": -1.51, "Ga112": 1.48, "O121": -1.23, "H125": 0.68, "sum over the atoms from the gas": 0.06}, "gap_eV": {"r²SCAN+rVV10": 5.38, "HSE06-D3(BJ)": 6.13}, "dipole_e_Å": 0.46, "other_bonds_since_the_reactants": "O104–Ga112 parted"}, {"state": "the path's start", "is": "a minimum", "energy_eV": -0.95, "lengths_Å": {"Ga112–O121": 2.17, "H125–O104": 1.63, "H108–C117": 3.22, "O121–H125": 1.0, "O104–H108": 0.97, "Ga112–C117": 1.96}, "other_bonds_since_the_reactants": "O104–Ga112 parted"}, {"state": "the saddle", "is": "a saddle", "energy_eV": -0.02, "lengths_Å": {"Ga112–O121": 2.0, "H125–O104": 1.24, "H108–C117": 1.36, "O121–H125": 1.16, "O104–H108": 1.28, "Ga112–C117": 2.12}, "angles_deg": {"H125–O121–Ga112": 95, "C117–Ga112–O121": 102, "O121–H125–O104": 159, "H108–O104–H125": 88, "O104–H108–C117": 170, "Ga112–C117–H108": 73}, "imaginary_wavenumber_per_cm": 1237, "bonded_neighbours_Å": {"O104": "H125 1.24, Si81 1.62", "H108": "C117 1.36", "Ga112": "O98 1.81, O121 2.00, C113 1.94, C117 2.12", "C117": "H118 1.09, H120 1.10, H119 1.10, H108 1.36, Ga112 2.12", "O121": "H125 1.16, C122 1.45, Ga112 2.00", "H125": "O121 1.16, O104 1.24"}, "bader_charges_e": {"O104": -1.45, "H108": 0.44, "Ga112": 1.62, "C117": -0.53, "O121": -1.21, "H125": 0.66}, "gap_eV": {"r²SCAN+rVV10": 5.89, "HSE06-D3(BJ)": 6.64}, "dipole_e_Å": 0.65, "other_bonds_since_the_reactants": "O104–Ga112 parted"}, {"state": "the path's end", "is": "a minimum", "energy_eV": -1.08, "lengths_Å": {"Ga112–O121": 1.84, "H125–O104": 0.98, "H108–C117": 1.1, "O121–H125": 1.73, "O104–H108": 2.51, "Ga112–C117": 2.78}, "bonded_neighbours_Å": {"O104": "H125 0.98, Si81 1.61", "H108": "C117 1.10", "Ga112": "O98 1.78, O121 1.84, C113 1.93", "C117": "H119 1.09, H118 1.09, H120 1.09, H108 1.10", "O121": "C122 1.44, Ga112 1.84", "H125": "O104 0.98"}, "bader_charges_e": {"O104": -1.51, "H108": 0.0, "Ga112": 1.63, "C117": -0.06, "O121": -1.2, "H125": 0.7}, "gap_eV": {"r²SCAN+rVV10": 5.47, "HSE06-D3(BJ)": 6.5}, "dipole_e_Å": 0.73, "other_bonds_since_the_reactants": "O104–Ga112 parted"}, {"state": "the surface after the step", "is": "a minimum", "lengths_Å": {"Ga112–O121": 1.83, "H125–O104": 0.97, "O121–H125": 1.76}, "bonded_neighbours_Å": {"O104": "H125 0.97, Si81 1.61", "Ga112": "O98 1.77, O121 1.83, C113 1.92", "O121": "C122 1.45, Ga112 1.83", "H125": "O104 0.97"}, "bader_charges_e": {"O104": -1.51, "Ga112": 1.62, "O121": -1.19, "H125": 0.69}, "gap_eV": {"r²SCAN+rVV10": 5.19, "HSE06-D3(BJ)": 6.31}, "band_edges_from_the_vacuum_eV": {"r²SCAN+rVV10": {"highest_filled": -6.62, "lowest_empty": -1.43}, "HSE06-D3(BJ)": {"highest_filled": -7.5, "lowest_empty": -1.18}}, "dipole_e_Å": 0.69, "other_bonds_since_the_reactants": "O104–Ga112 parted"}, {"state": "the leaving gas", "is": "a molecule of CH₄", "lengths_Å": {"H108–C117": 1.09}, "bonded_neighbours_Å": {"H108": "C117 1.09", "C117": "H119 1.09, H108 1.09, H118 1.09, H120 1.09"}, "bader_charges_e": {"H108": -0.01, "C117": 0.06}, "homo_lumo_gap_eV": {"r²SCAN+rVV10": 9.67, "HSE06-D3(BJ)": 10.15}}]}, "structures": {"about": "Positions in Å of the reacting groups and the atoms that hold them, with the vacuum along +z. The slab is periodic in its plane, so two bonded atoms may be printed a cell apart. The minima and saddles are r²SCAN+rVV10's.", "the path's start": "Si81 5.14 12.31 12.78; O98 1.51 11.11 13.90; O104 4.80 11.83 14.32; H108 4.24 12.48 14.76; Ga112 1.60 10.44 15.63; C113 0.72 8.71 15.85; C117 1.81 11.97 16.83; H118 2.26 11.70 17.79; H119 2.41 12.76 16.37; H120 0.83 12.41 17.04; O121 3.66 9.78 15.47; C122 4.40 9.71 16.72; C123 5.60 8.78 16.61; O124 6.49 9.18 15.58; H125 4.12 10.47 14.92; H126 3.71 9.35 17.48; H127 4.73 10.72 16.98; H128 5.26 7.75 16.44; H129 6.14 8.81 17.56; H130 6.09 8.84 14.76", "the saddle": "Si81 5.12 12.28 12.81; O98 1.50 11.14 13.90; O104 4.86 11.74 14.31; H108 3.95 12.35 14.98; Ga112 2.24 11.19 15.55; C113 1.12 10.77 17.09; C117 3.17 13.08 15.83; H118 3.53 13.06 16.86; H119 3.69 13.89 15.30; H120 2.14 13.46 15.80; O121 3.81 9.96 15.45; C122 4.52 9.84 16.71; C123 5.61 8.79 16.63; O124 6.55 9.09 15.60; H125 4.44 10.67 14.79; H126 3.80 9.58 17.49; H127 4.97 10.82 16.94; H128 5.17 7.80 16.47; H129 6.15 8.79 17.58; H130 6.12 8.77 14.78", "the path's end": "Si81 5.16 12.29 12.83; O98 1.41 11.02 13.92; O104 5.03 11.75 14.34; H108 3.05 12.43 15.72; Ga112 1.88 10.27 15.47; C113 0.69 9.72 16.89; C117 2.39 12.79 16.52; H118 2.65 12.33 17.48; H119 2.55 13.86 16.57; H120 1.34 12.63 16.29; O121 3.64 9.73 15.41; C122 4.38 9.73 16.65; C123 5.54 8.76 16.62; O124 6.51 9.09 15.63; H125 4.52 10.94 14.55; H126 3.72 9.46 17.49; H127 4.77 10.74 16.81; H128 5.18 7.73 16.46; H129 6.04 8.80 17.59; H130 6.12 8.79 14.79"}, "run_times": ["search for the lowest product with the learned potential PET-MAD and D3(BJ), 2 runs (125 to 130 atoms): 633 to 946 s each on 16 vCPUs (AMD EPYC).", "first guesses at the step's saddles with the learned potential PET-MAD and D3(BJ), 2 runs (125 to 130 atoms): 324 to 510 s each on 16 vCPUs (Intel Xeon).", "relaxations with a learned potential, and not DFT, 3 runs (120 to 130 atoms): 32 to 47 s each on one shared H100.", "checks of the proposed structures with the learned potential PET-MAD and D3(BJ), 3 runs (125 to 130 atoms): 55 to 451 s each on 8 vCPUs (AMD EPYC, Intel Xeon).", "search for the step's paths with the learned potential PET-MAD and D3(BJ) (130 atoms): 4,990 s on 16 vCPUs (Intel Xeon).", "searches for saddles and their ends with a learned potential, and not DFT, 3 runs (130 atoms): 18 to 196 s each on one shared H100.", "single points of a molecule or a capped cluster in HSE06-D3(BJ), ωB97M-V, r²SCAN+rVV10, in a triple-zeta basis, in PySCF, 4 runs (5 to 22 atoms): 13 to 411 s each on 8 vCPUs (AMD EPYC, Intel Xeon).", "CCSD(T) of a molecule or a capped cluster in a triple-zeta basis, with MP2 in a quadruple-zeta one, in PySCF, 2 runs (17 to 22 atoms): 253 to 784 s each on 16 vCPUs (AMD EPYC, Intel Xeon).", "CCSD(T) of a molecule or a capped cluster in a triple-zeta basis, with MP2 in a quadruple-zeta one, in PySCF, 2 runs (5 to 10 atoms): 9 to 30 s each on 8 vCPUs (AMD EPYC, Intel Xeon).", "single points of a molecule or a capped cluster in HSE06-D3(BJ), ωB97M-V, r²SCAN+rVV10, in a triple-zeta basis, in PySCF, 3 runs (27 atoms): 109 to 206 s each on 16 vCPUs (AMD EPYC).", "CCSD(T) of a molecule or a capped cluster in a triple-zeta basis, with MP2 in a quadruple-zeta one, in PySCF, in which at least one calculation stopped for want of memory, 3 runs (27 atoms): 45 to 69 s each on 16 vCPUs (AMD EPYC).", "CCSD(T) of a molecule or a capped cluster in a triple-zeta basis, with MP2 in a quadruple-zeta one, in PySCF, 3 runs (27 atoms): 1,608 to 1,980 s each on 32 vCPUs (AMD EPYC)."]}